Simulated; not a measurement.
{"formula": "YNiC2", "space_group": "Amm2", "property": "sound speeds, the Debye temperature, and rough estimates of the thermal conductivity", "method": {"name": "Christoffel's equation for sound, starting from the crystal as relaxed in BEEF-vdW", "program": "VASP 6.6.1", "run_in": "BEEF-vdW", "by_quantity": ["Debye temperature, longitudinal speed of sound, transverse speed of sound: BEEF-vdW, from the elastic constants"], "in_general": "The elastic constants, from strained cells in the ground state's own method, give the speeds and the Debye temperature. Cahill's model gives the conductivity of a glass, and Slack's formula a rough one for the crystal, with no scattering calculated and the anharmonicity guessed from Poisson's ratio. In our test on 51 measured crystals, with r²SCAN's elastic constants, Slack's was typically off by a factor of 2.6, either way. The ground state's own program gives the stresses. Our own scripts fit the elastic constants to them, and apply the published formulas."}, "structure": {"cell": {"a": 3.602, "b": 4.527, "c": 6.053}, "sites": [["Y", "2a", 0, 0, 0], ["Ni", "2b", 0.5, 0, 0.3881], ["C", "4e", 0.5, 0.151, 0.6991]], "relaxed_in": "BEEF-vdW", "starting_structure": "a calculated one from the Materials Project"}, "values": {"longitudinal_sound_speed_of_a_polycrystal_in_km/s": 6.89, "shear_sound_speed_of_a_polycrystal_in_km/s": 4.02, "Debye_mean_of_the_sound_speeds_in_km/s": 4.42, "highest_sound_speed_in_any_direction_in_km/s": 7.97, "lowest_sound_speed_in_any_direction_in_km/s": 3.68, "acoustic_impedance_of_a_polycrystal_in_MRayl": 39.8, "Debye_temperature_from_the_elastic_constants_in_K": 570, "least_lattice_thermal_conductivity_at_300_K_by_Cahill's_model_in_W/(m_K)": 1.26, "lattice_thermal_conductivity_at_300_K_by_Slack's_formula_in_W/(m_K)": null}, "notes_on_the_results": {"notes": ["Sound, from the elastic constants by VASP's BEEF-vdW: in a polycrystal 6.89 km/s lengthwise and 4.02 in shear, from a bulk modulus of 150 GPa, a shear modulus of 93.3 GPa and a density of 5.77 g/cm³. Its acoustic impedance is 39.8 MRayl.", "The three waves' speeds in km/s are 5.89, 3.84 and 3.68 along a; 7.93, 4.56 and 3.68 along b; 7.17, 4.56 and 3.84 along c. Over all directions they range from 3.68 to 7.97.", "Debye temperature: 570 K, from a mean speed of 4.42 km/s, which is over the single crystal's directions and weights the slowest waves most.", "Cahill's model gives 1.26 W/(m K) at 300 K for the conductivity that its lattice would have as a glass, which is roughly the least that it could have.", "In BEEF-vdW it is a metal, whose electrons carry and scatter heat, so Slack's estimate is left out."]}, "run_times": {"this_calculation": ["The learned potential PET-OMat, finite-difference Hessian to precondition DFT's relaxation, 6 runs (4 atoms): 13 to 16 s each on 4 vCPUs (AMD EPYC), summing to 82 s.", "VASP, BEEF-vdW relaxation in a fixed cell for the elastic constants, 6 runs (4 atoms, 20×20×20 k-mesh): from 31 min (4 steps) to 57 min (5 steps) on 16 vCPUs, summing to 3.9 h.", "Together these used 62 vCPU-hours."]}}